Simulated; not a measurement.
{"material": "amorphous SiO₂/largely crystalline HfO₂ with an oxide layer of 50% Al and 50% Ta, at 10.9×10¹⁴ cations/cm²", "family": "thinner and thicker dipole layers between amorphous silica and largely crystalline hafnia", "design": {"dopant": "Ta", "codopant": "Al", "share": 50, "cations": 12}, "added_cations_1e14_per_cm2": {"Al": 5.44, "Ta": 5.44}, "method": "Learned potentials made this structure. NEP89 quenched the two films, and PET-MAD relaxed them, and then, with every mass set to 25 u, melted the middle of the stack at 5000 K, held it at 3200 K for 4.5 ps, cooled it to 1400 K in 9 ps and then to 100 K, and relaxed it. r²SCAN at 500 eV (PAW, Γ point, dipole correction) then relaxed it for up to 12 steps, towards 0.12 eV/Å. Atoms tagged 0 stayed where the potentials put them, and those tagged 2 moved as one body. The undoped stacks' and crystalline oxides' values were calculated beforehand in the DFT code, with the same PAW files. A threshold shift is the vacuum step of a blank, which is the same stack with a layer of HfO₂, less this stack's. The blank's layer has as many cations as this one. What HSE06 adds to the blank is taken from a blank with eight. No cell was tested for whether bonds still join the silica to the hafnia.", "check_against_measurements": "At this dose the method failed its check. With La, Al and Y, mean shifts from the blank were 0.37 V off, where predicting no shift gives 0.29, though the three came out in the measured order. From the stack with no layer, which wasn't the check's zero, they were 0.20 V off. The measured values were interpolated or scaled from other doses, and the other elements and quantities are unchecked at this one. Measured with Al alone, in other stacks: +40 mV for each 10¹⁴/cm² (Suarez-Segovia et al., IEEE Electron Device Letters), and +0.12 V for 0.56 nm of its oxide (Zheng et al., IEEE Transactions on Electron Devices, 2022). Measured with Ta alone, in other stacks: about +0.1 V from a cap of unknown dose (Sato et al., VLSI Symposium 2008).", "limits": "There is no silicon channel, gate metal or fixed charge, and the layer was put at the interface by hand. The potentials have no explicit long-range electrostatics. PET-MAD's energies favour large dipoles more than r²SCAN's do, so it probably exaggerates differences between layers. The slab's free faces can set its gap. The melt's height is fixed by an assumed volume for each oxide, which the added thickness mostly repeats.", "note": "This is one small glass. Its step scatters from glass to glass by 0.6 to 1.2 V, depending on the layer, so only the mean of many is a prediction. A state's shares are as the DFT code divides it among the atoms, and another division would give other shares.", "zero_of_the_shifts": "The blank only adds HfO₂ to HfO₂, which should shift nothing, yet its vacuum step lies 0.41 ± 0.05 V from that of the stack with no layer, for an unknown cause. So the zero of these shifts is unsure by about that much, and those from the blank were mostly more negative than the measured ones.", "threshold_shift_of_all_cells_V": {"mean": 0.024, "standard_error": 0.073, "cells": 128, "mean_from_the_stack_with_no_layer": 0.434}, "r2SCAN": {"vacuum_step_hafnia_less_silica_eV": -0.446, "slab_gap_eV": 3.895, "highest_filled_state_shares": {"O": 0.95, "Si": 0.0, "Hf": 0.03, "Ta": 0.01, "Al": 0.01}, "lowest_empty_state_shares": {"O": 0.36, "Si": 0.0, "Hf": 0.14, "Ta": 0.49, "Al": 0.01}, "threshold_shift_V": -1.104, "largest_force_left_eV_per_angstrom": 0.091, "dopants": {"Al": {"effective_coordination_number": 3.98, "oxygen_bond_angstrom": 1.772, "share_of_its_oxygens_on_Si": 0.38, "share_of_its_oxygens_on_Hf": 0.57}, "Ta": {"effective_coordination_number": 4.85, "oxygen_bond_angstrom": 1.945, "share_of_its_oxygens_on_Si": 0.04, "share_of_its_oxygens_on_Hf": 0.81}}, "Si_O_Si_bridges": 42, "oxygens_on_one_Si": 11, "O_O_bonds": 0}, "structure_from_the_learned_potentials": {"cell_angstrom": [10.5, 10.5, 30.0], "elements": "O Si Si O O O Si O O O O Si O Si Si O Si Si O O O Si Si O O O O O O O O O Si O O O Si Si O O O Si O O O O Si O Si O Si O O O O Si O O Si Si O O Si Si O O Si O Si O O O Hf O O Hf O O Hf O O O Hf Hf Hf O O Hf O O Hf O O Hf O O O Hf O O O O O O Hf Hf O O O O O O O O O O O Hf Hf O O O O O O Hf Hf O O Hf O O Hf Hf Hf O O O O Hf O Hf Hf Hf Ta O Al O O O Al O Al O Ta O O O O O O O O Ta Ta Ta Al O O O O O O O O O Al Al O Ta", "tags": "110111100111101011111011101101111001010000000011000001100111110010010000122122112221122122111222111111122111211212221221112122122211222221111221111111111111111111111111111111111111", "positions_angstrom": [[1.549, 2.807, 9.634], [1.572, 8.004, 9.174], [0.545, 3.571, 8.63], [2.742, 4.984, 10.927], [0.171, 4.672, 9.881], [5.596, 5.849, 19.456], [6.071, 3.114, 10.976], [4.433, 6.752, 5.043], [5.133, 9.379, 5.539], [8.294, 8.986, 10.305], [4.832, 5.478, 9.295], [9.932, 6.163, 10.299], [8.836, 10.107, 12.52], [8.955, 9.348, 6.68], [4.761, 9.021, 11.327], [5.259, 4.156, 5.099], [8.45, 5.262, 14.774], [7.733, 9.082, 11.896], [1.257, 8.025, 12.878], [5.301, 1.94, 10.116], [9.965, 6.195, 11.849], [8.358, 6.497, 7.933], [1.891, 9.235, 12.017], [7.079, 2.492, 12.084], [5.159, 4.16, 11.873], [4.256, 7.725, 7.481], [8.542, 6.204, 9.516], [0.163, 7.324, 9.492], [6.817, 6.023, 7.857], [0.926, 3.512, 12.179], [6.972, 5.854, 14.956], [4.014, 5.941, 13.256], [5.681, 0.542, 9.292], [9.848, 2.943, 7.656], [9.446, 10.3, 7.894], [4.69, 7.43, 11.078], [4.066, 5.213, 5.477], [1.563, 3.963, 10.85], [5.896, 3.523, 7.51], [5.955, 1.586, 5.584], [10.474, 4.151, 5.367], [6.244, 3.152, 5.964], [1.408, 8.662, 7.717], [2.59, 8.597, 5.476], [10.284, 9.016, 5.754], [8.441, 7.936, 7.254], [8.302, 2.7, 13.127], [9.837, 0.623, 10.283], [6.064, 0.06, 6.198], [7.864, 3.404, 5.777], [1.165, 8.214, 6.184], [2.559, 4.74, 5.03], [1.379, 4.453, 7.533], [7.315, 0.604, 9.342], [3.489, 9.463, 12.287], [1.242, 4.994, 5.981], [0.971, 6.608, 6.013], [2.562, 6.732, 9.069], [9.987, 0.568, 11.909], [8.732, 10.329, 9.415], [4.759, 9.87, 9.922], [6.842, 4.025, 9.85], [9.262, 3.897, 6.441], [3.867, 6.323, 8.27], [1.883, 8.994, 10.382], [5.434, 0.229, 7.697], [4.122, 8.143, 5.882], [0.985, 0.077, 12.278], [6.134, 4.733, 8.571], [9.126, 5.378, 7.083], [7.634, 10.082, 6.041], [3.843, 5.244, 7.076], [2.233, 10.266, 20.869], [5.652, 7.699, 23.154], [5.65, 10.422, 22.96], [0.475, 2.273, 19.57], [9.151, 7.698, 23.152], [7.403, 5.213, 24.915], [7.322, 7.945, 14.919], [3.902, 3.744, 20.902], [9.154, 10.422, 22.961], [0.401, 2.772, 24.965], [9.151, 3.92, 24.542], [9.124, 4.698, 20.875], [7.304, 1.85, 19.232], [3.9, 5.213, 24.915], [9.149, 2.448, 23.152], [2.976, 5.002, 17.54], [3.9, 8.021, 24.967], [7.401, 2.771, 24.97], [9.155, 10.136, 20.806], [2.06, 3.726, 19.186], [0.392, 1.02, 21.334], [9.153, 9.169, 24.544], [0.402, 8.021, 24.967], [0.402, 10.464, 24.917], [8.965, 4.416, 16.115], [4.149, 7.419, 19.579], [2.77, 7.895, 15.382], [6.952, 10.076, 14.809], [2.332, 1.191, 19.39], [7.432, 9.109, 21.435], [0.426, 3.702, 21.099], [0.4, 5.214, 24.915], [2.152, 3.919, 24.542], [4.598, 4.058, 14.104], [0.67, 8.954, 20.702], [3.821, 9.009, 20.973], [7.401, 10.462, 24.917], [3.92, 6.23, 21.342], [5.299, 0.884, 19.217], [9.153, 5.173, 22.958], [5.842, 3.22, 19.593], [2.152, 10.422, 22.96], [5.652, 5.173, 22.959], [5.652, 2.448, 23.155], [7.43, 1.073, 21.174], [5.652, 3.92, 24.542], [7.401, 6.584, 23.441], [10.355, 2.936, 17.606], [9.707, 5.567, 18.969], [0.343, 6.247, 21.283], [2.152, 2.447, 23.152], [0.317, 8.492, 17.813], [3.901, 2.772, 24.968], [3.901, 1.333, 23.443], [2.101, 4.945, 20.884], [7.402, 8.021, 24.969], [2.15, 5.173, 22.959], [2.152, 9.169, 24.543], [7.499, 6.333, 21.213], [8.943, 2.953, 19.67], [0.4, 6.583, 23.441], [5.652, 9.169, 24.544], [0.4, 1.333, 23.442], [2.151, 7.699, 23.151], [3.901, 10.463, 24.918], [3.954, 1.061, 21.347], [4.729, 10.449, 16.371], [0.358, 7.347, 19.471], [0.322, 2.756, 14.887], [7.4, 1.333, 23.443], [3.901, 6.584, 23.441], [5.63, 10.12, 20.848], [3.974, 2.358, 19.428], [8.291, 8.508, 16.6], [4.228, 5.768, 11.491], [1.339, 5.54, 14.021], [8.956, 8.243, 19.553], [9.379, 6.602, 14.58], [1.37, 3.724, 13.826], [7.42, 1.745, 17.091], [7.385, 7.799, 20.271], [9.581, 2.007, 12.475], [5.701, 4.735, 20.917], [5.904, 8.436, 19.58], [2.208, 6.347, 19.365], [7.856, 10.353, 18.965], [6.181, 9.589, 11.918], [1.174, 5.333, 16.935], [5.515, 2.398, 14.792], [10.154, 0.44, 19.064], [8.114, 2.037, 14.612], [6.198, 0.943, 15.746], [9.303, 9.583, 17.733], [3.996, 8.548, 16.622], [0.171, 6.716, 13.341], [7.34, 3.927, 21.396], [5.563, 7.981, 15.795], [9.792, 0.407, 16.378], [3.0, 3.152, 13.827], [4.039, 6.742, 17.589], [3.624, 5.084, 15.592], [3.988, 3.171, 17.753], [8.549, 4.269, 13.473], [3.356, 8.96, 18.378], [10.147, 4.74, 17.447], [2.861, 6.355, 14.527], [7.706, 7.855, 12.914], [9.49, 2.205, 16.013]]}, "structure_after_r2SCAN": {"cell_angstrom": [10.5, 10.5, 30.0], "elements": "O Si Si O O O Si O O O O Si O Si Si O Si Si O O O Si Si O O O O O O O O O Si O O O Si Si O O O Si O O O O Si O Si O Si O O O O Si O O Si Si O O Si Si O O Si O Si O O O Hf O O Hf O O Hf O O O Hf Hf Hf O O Hf O O Hf O O Hf O O O Hf O O O O O O Hf Hf O O O O O O O O O O O Hf Hf O O O O O O Hf Hf O O Hf O O Hf Hf Hf O O O O Hf O Hf Hf Hf Ta O Al O O O Al O Al O Ta O O O O O O O O Ta Ta Ta Al O O O O O O O O O Al Al O Ta", "tags": "110111100111101011111011101101111001010000000011000001100111110010010000122122112221122122111222111111122111211212221221112122122211222221111221111111111111111111111111111111111111", "positions_angstrom": [[1.566, 2.798, 9.608], [1.597, 8.008, 9.172], [0.545, 3.571, 8.63], [2.829, 4.949, 10.9], [0.22, 4.688, 9.863], [6.069, 5.586, 19.27], [6.201, 3.066, 10.928], [4.433, 6.752, 5.043], [5.133, 9.379, 5.539], [8.322, 8.926, 10.272], [4.841, 5.471, 9.293], [9.979, 6.174, 10.295], [8.973, 10.003, 12.486], [8.955, 9.348, 6.68], [4.883, 8.962, 11.337], [5.259, 4.156, 5.099], [8.73, 5.13, 14.781], [7.845, 8.987, 11.888], [1.435, 7.958, 12.846], [5.389, 1.903, 10.102], [10.116, 6.164, 11.838], [8.358, 6.497, 7.933], [2.031, 9.19, 12.003], [7.224, 2.474, 12.039], [5.274, 4.097, 11.799], [4.256, 7.725, 7.481], [8.582, 6.193, 9.515], [0.173, 7.372, 9.506], [6.817, 6.023, 7.857], [1.002, 3.516, 12.154], [7.268, 5.731, 15.021], [4.224, 5.835, 13.222], [5.754, 0.509, 9.285], [9.848, 2.943, 7.656], [9.446, 10.3, 7.894], [4.775, 7.381, 11.06], [4.066, 5.213, 5.477], [1.628, 3.956, 10.817], [5.896, 3.523, 7.51], [5.955, 1.586, 5.584], [10.474, 4.151, 5.367], [6.244, 3.152, 5.964], [1.408, 8.662, 7.717], [2.59, 8.597, 5.476], [10.284, 9.016, 5.754], [8.441, 7.936, 7.254], [8.476, 2.621, 13.076], [9.955, 0.489, 10.249], [6.064, 0.06, 6.198], [7.864, 3.404, 5.777], [1.165, 8.214, 6.184], [2.559, 4.74, 5.03], [1.379, 4.453, 7.533], [7.383, 0.583, 9.334], [3.619, 9.441, 12.273], [1.242, 4.994, 5.981], [0.971, 6.608, 6.013], [2.551, 6.709, 9.053], [10.115, 0.467, 11.869], [8.78, 10.274, 9.415], [4.897, 9.812, 9.935], [6.915, 4.011, 9.797], [9.262, 3.897, 6.441], [3.867, 6.323, 8.27], [1.996, 8.978, 10.364], [5.434, 0.229, 7.697], [4.122, 8.143, 5.882], [1.11, 0.016, 12.278], [6.134, 4.733, 8.571], [9.126, 5.378, 7.083], [7.634, 10.082, 6.041], [3.843, 5.244, 7.076], [2.81, 9.98, 20.687], [6.208, 7.426, 23.005], [6.207, 10.149, 22.811], [1.008, 2.005, 19.427], [9.707, 7.426, 23.003], [7.959, 4.94, 24.766], [7.615, 7.798, 14.883], [4.426, 3.477, 20.754], [9.71, 10.149, 22.812], [0.957, 2.499, 24.816], [9.708, 3.647, 24.393], [9.658, 4.42, 20.753], [7.828, 1.625, 19.145], [4.457, 4.94, 24.766], [9.706, 2.175, 23.003], [3.436, 4.789, 17.478], [4.457, 7.748, 24.818], [7.957, 2.498, 24.821], [9.723, 9.871, 20.662], [2.536, 3.485, 19.041], [0.949, 0.739, 21.169], [9.709, 8.896, 24.395], [0.958, 7.748, 24.818], [0.958, 10.191, 24.768], [9.326, 4.257, 16.061], [4.678, 7.182, 19.486], [3.057, 7.751, 15.37], [7.229, 9.948, 14.78], [2.876, 0.958, 19.251], [8.002, 8.838, 21.284], [0.966, 3.419, 20.984], [0.956, 4.941, 24.766], [2.708, 3.646, 24.393], [4.82, 3.876, 13.978], [1.233, 8.676, 20.527], [4.405, 8.737, 20.905], [7.957, 10.189, 24.768], [4.479, 5.955, 21.199], [5.852, 0.642, 19.093], [9.709, 4.9, 22.809], [6.37, 2.998, 19.436], [2.708, 10.149, 22.811], [6.208, 4.9, 22.81], [6.208, 2.175, 23.006], [7.948, 0.812, 21.056], [6.208, 3.647, 24.393], [7.957, 6.311, 23.292], [10.754, 2.697, 17.474], [10.185, 5.316, 18.867], [0.888, 5.979, 21.13], [2.708, 2.174, 23.003], [0.8, 8.2, 17.613], [4.458, 2.499, 24.819], [4.457, 1.06, 23.294], [2.607, 4.666, 20.759], [7.958, 7.748, 24.82], [2.707, 4.9, 22.81], [2.708, 8.896, 24.394], [8.006, 6.068, 21.037], [9.491, 2.66, 19.596], [0.957, 6.31, 23.292], [6.208, 8.896, 24.395], [0.956, 1.06, 23.293], [2.707, 7.426, 23.002], [4.458, 10.19, 24.769], [4.502, 0.796, 21.19], [5.038, 10.322, 16.344], [0.897, 7.086, 19.303], [0.57, 2.58, 14.756], [7.957, 1.06, 23.294], [4.457, 6.311, 23.292], [6.198, 9.86, 20.721], [4.514, 2.107, 19.293], [8.674, 8.345, 16.503], [4.336, 5.708, 11.458], [1.589, 5.433, 13.997], [9.502, 8.0, 19.394], [9.638, 6.48, 14.543], [1.588, 3.622, 13.762], [7.82, 1.584, 16.998], [7.934, 7.545, 20.108], [9.711, 1.934, 12.342], [6.231, 4.505, 20.754], [6.444, 8.183, 19.434], [2.747, 6.074, 19.248], [8.412, 10.143, 18.852], [6.298, 9.495, 11.961], [1.622, 5.092, 16.865], [5.751, 2.244, 14.7], [10.735, 0.151, 18.892], [8.35, 1.896, 14.535], [6.494, 0.83, 15.69], [9.81, 9.339, 17.594], [4.302, 8.407, 16.588], [0.417, 6.61, 13.31], [7.863, 3.663, 21.244], [5.84, 7.889, 15.693], [10.167, 0.202, 16.223], [3.201, 3.014, 13.679], [4.472, 6.59, 17.473], [3.951, 4.894, 15.508], [4.489, 2.958, 17.632], [8.746, 4.173, 13.451], [3.73, 8.766, 18.406], [10.579, 4.497, 17.34], [3.126, 6.198, 14.54], [7.871, 7.724, 12.857], [9.786, 1.994, 15.922]]}, "run_times": ["melt and quench of 2 cells with the learned potential PET-MAD, 64 runs (180 atoms): 3,320 to 6,117 s each on 4 vCPUs (AMD EPYC, Intel Xeon).", "r²SCAN relaxation, 128 runs (180 atoms): 128 to 906 s each on 16 vCPUs (AMD EPYC, Intel Xeon).", "HSE06 single point, 4 runs (180 atoms): 454 to 671 s each on 16 vCPUs (AMD EPYC)."]}